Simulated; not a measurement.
{"formula": "Mg4NiZn", "space_group": "I4/mcm", "property": "relaxed structure and formation energy", "method": {"name": "r²SCAN", "program": "dft", "known_error": "On alloys and other crystals with few anions or none in our tests, it missed measured formation enthalpies by 0.05 eV per atom and volumes by 1.5% on average. Its competing phases and elements may have used any of our builds. Put on one zero, their energies agreed within 0.13 meV per atom in nine of ten, but about one magnetic run in fifty ended in another state."}, "notes": ["A learned potential took the relaxation's first steps, and DFT finished it. No distortion of lower symmetry was looked for, except any that an order of spins or orbitals brings, so the crystal may be unstable against one.", "The hull is built from a list of measured and predicted phases of these elements, in the same method. Most of those were relaxed by a learned potential and then loosely by DFT, which in a few left the potential's cell as it was.", "In our tests the cohesive energies of 22 transition metals missed by 0.4 eV per atom on average, and a compound carries its elements' errors in proportion.", "The states at the Fermi level are averaged over about 0.1 eV.", "The formation energy is relative to hcp Mg, ferromagnetic fcc Ni and hcp Zn.", "Our list of phases has no other structure of this formula, so none was compared."], "values": {"formation_energy_eV_per_atom": -0.059, "energy_above_hull_meV_per_atom": 69, "cohesive_energy_eV_per_atom": 2.22, "band_gap_eV": 0.0, "states_at_fermi_level_per_eV_per_atom": 0.36, "unenhanced_sommerfeld_coefficient_mJ_per_K2_per_mol_of_atoms": 0.84, "density_g_per_cm3": 3.33, "volume_Å3_per_atom": 18.41, "magnetic_order": "none", "dimensions_of_bonding": 3, "is_polar": false, "nearest_neighbours_Å": {"Mg–Ni": 2.66, "Ni–Zn": 2.72}, "neighbours": {"Mg": "2 Ni at 2.66 Å, 2 Zn at 2.79 Å and 9 Mg at 2.82 to 3.34 Å", "Ni": "8 Mg at 2.66 Å and 2 Zn at 2.72 Å", "Zn": "2 Ni at 2.72 Å and 8 Mg at 2.79 Å"}, "lowest_mixture_of_other_formulas": [{"formula": "MgNiZn", "space_group": "Imma", "share_of_atoms": 0.5, "formation_energy_eV_per_atom": -0.257, "structure_is_by_analogy": true}, {"formula": "Mg", "share_of_atoms": 0.5}], "energy_above_that_mixture_meV_per_atom": 69}, "structure": {"cell": {"a": 6.376, "c": 10.865}, "sites": [["Mg", "16l", 0.1727, 0.6727, 0.1371], ["Ni", "4a", 0, 0, 0.25], ["Zn", "4c", 0, 0, 0]], "relaxed_in": "r²SCAN", "before_relaxation": {"source": "a calculated one from the Alexandria database", "space_group": "I4/mcm", "cell": {"a": 6.427, "c": 10.971}, "sites": [["Mg", "16l", 0.1719, 0.6719, 0.1373], ["Ni", "4a", 0, 0, 0.25], ["Zn", "4c", 0, 0, 0]]}}, "notes_on_the_results": {"notes": ["No lower state came from starting with parallel or opposed spins."]}, "run_times": {"relaxation_and_ground_state": ["The learned potential PET-OMat, first guess at the structure, which DFT may not use (12 atoms): 12 s on 4 vCPUs (AMD EPYC).", "r²SCAN single point, 7 runs (12 atoms): from 9 s (144 k-points, light settings) to 19 s (144 k-points, spin-polarised, light settings) on 4 vCPUs (AMD EPYC), summing to 1.8 min.", "r²SCAN single point, 4 runs (24 atoms, 72 k-points, spin-polarised, light settings): 8 to 12 s each on 16 vCPUs (AMD EPYC), summing to 42 s.", "r²SCAN relaxation, 2 runs (12 atoms): 11 s (200 k-points, 4 steps) and 17 s (432 k-points, 5 steps) on 16 vCPUs (AMD EPYC).", "r²SCAN single point with band energies (12 atoms, 200 k-points, bands at 112 k-points): 9 s on 16 vCPUs (AMD EPYC).", "Together these used 29 vCPU-minutes."]}}